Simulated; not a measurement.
{"formula": "Rb2CuBr7", "space_group": "I4/mmm", "property": "effective masses", "method": {"name": "r²SCAN+rVV10 without spin–orbit coupling or phonons, as the bare bands' conductivity masses, averaged over each edge's carriers at 300 K", "program": "The DFT code and BoltzTraP2 26.3.1"}, "notes": ["A carrier's mass is the harmonic mean over directions.", "The distance to the next band is the least at one k-point, among the states within 0.1 eV of the edge.", "Values are capped at 50 mₑ. A heavier mass is only rough, and the interpolation's noise can make it far too light.", "Coordinates of k are in the reciprocal axes of the conventional cell.", "The remaining notes are on the crystal's structure and ground state.", "r²SCAN+rVV10 puts Cu's and Ag's filled d levels too high, so such a compound's gap is typically 1 to 2 eV too narrow, and can close."], "caution": "Some of these results are doubtful; see the notes after them.", "structure": {"cell": {"a": 7.74, "c": 10.927}, "sites": [["Rb", "4d", 0, 0.5, 0.25], ["Cu", "2a", 0, 0, 0], ["Br", "2b", 0, 0, 0.5], ["Br", "4e", 0, 0, 0.2677], ["Br", "8h", 0.214, 0.214, 0]], "relaxed_in": "r²SCAN+rVV10", "starting_structure": "a calculated one from the Alexandria database"}, "values": {"electron_mass_mₑ": 0.25, "electron_masses_by_direction_mₑ": {"in the ab plane": 0.17, "along c": "over 50"}, "electron_density_of_states_mass_mₑ": 1.1, "effective_density_of_conduction_states_at_300_K_per_cm3": 3.1e+19, "conduction_bottom_at": "zone-boundary point k = (0.5, 0.5, 0.5)", "distance_to_the_next_conduction_band_eV": 1.39, "hole_mass_mₑ": 1.2, "hole_masses_by_direction_mₑ": {"in the ab plane": 0.81, "along c": 12}, "hole_density_of_states_mass_mₑ": 8.6, "effective_density_of_valence_states_at_300_K_per_cm3": 6.3e+20, "valence_top_at": "near k = (0.2, 0.2, 0.8)", "distance_to_the_next_valence_band_eV": 0.0}, "ground_state": {"method": "r²SCAN+rVV10", "program": "dft", "energy_above_hull_meV_per_atom": 45, "magnetic_order": "none"}, "notes_on_the_results": {"notes": ["Electrons, whose edge lies at the zone-boundary point k = (0.5, 0.5, 0.5): 0.17 mₑ in the ab plane and 2800 along c, with a harmonic mean of 0.25. Their density-of-states mass, with all bands and valleys, is 1.15 mₑ. At the edge's own wavevector, the next band lies 1.82 eV higher. Among the states within 0.1 eV of the edge, that vertical distance falls to about 1.39 eV.", "HSE06 puts the conduction bottom near k = (0.5, 0.5, 0.44), so the electrons' masses may differ from these.", "HSE06 puts the valence top near k = (0.5, 0.5, 0.44), so the holes' masses may differ from these.", "The gap of these bands, 0.58 eV, is well under HSE06's with spin–orbit coupling, 1.08, so a light band's mass is probably too light."], "on_the_method": {"known_error": "These bands' gap is far from HSE06's, which our tests don't cover, and a light band's mass can then be off by a factor of two or more."}}, "run_times": {"this_property": ["r²SCAN+rVV10 single point with band energies, 2 runs (10 atoms, 75 k-points): 9 s (bands at 2 k-points) and 13 s (bands at 27 k-points) on 4 vCPUs (Intel Xeon).", "r²SCAN+rVV10 single point with band energies, 5 runs (10 atoms, 75 k-points): from 13 s (bands at 245 k-points) to 30 s (bands at 320 k-points) on 16 vCPUs (Intel Xeon), summing to 1.7 min.", "BoltzTraP2, band interpolation and Boltzmann transport (10 atoms, 6 bands, 650 irreducible k-points): 14 s on 4 vCPUs (AMD EPYC).", "Together these used 29 vCPU-minutes."]}}